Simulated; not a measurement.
{"formula": "SnSiO3", "space_group": "R-3", "property": "band gap", "method": {"name": "HSE06, without phonons or spin–orbit coupling, but for the values that name the coupling", "program": "dft", "known_error": "In our tests on 31 oxides and halides of Zn, Cd, Ga, In, Ge, Sn or Sb, HSE06's gap was nearly always narrower than the measured one, by 0.55 eV on average."}, "notes": ["HSE06's band edges were sought on its k-mesh, at points where the ground state's bands lie at or near their edges, and where its own levels pointed to a narrower gap. So a place that symmetry doesn't fix is usually taken from those bands, and is only rough.", "The change that spin–orbit coupling makes to the gap is from HSE06 made self-consistent with it.", "Coordinates of k are in the reciprocal axes of the conventional cell."], "caution": "The crystal's structure or ground state is in some doubt; see the notes after the results.", "structure": {"cell": {"a": 4.69, "c": 20.961}, "sites": [["Sn", "6c", 0, 0, 0.1043], ["Si", "6c", 0, 0, 0.3333], ["O", "18f", 0.0003, 0.3714, 0.0466]], "relaxed_in": "r²SCAN+rVV10", "starting_structure": "a calculated one from the Open Quantum Materials Database"}, "values": {"band_gap_eV": 2.34, "gap_type": "indirect", "valence_top_at": "Γ", "conduction_bottom_at": "near k = (0.33, 0.29, 0.33)", "least_direct_gap_eV": 3.9, "least_direct_gap_at": "near k = (0.26, 0.24, 0.82)", "band_gap_with_spin_orbit_eV": 2.34, "least_direct_gap_with_spin_orbit_eV": 3.89}, "ground_state": {"method": "r²SCAN+rVV10", "program": "dft", "energy_above_hull_meV_per_atom": 50, "band_gap_eV": 1.77, "band_gap_with_spin_orbit_eV": 1.77, "magnetic_order": "none"}, "notes_on_the_results": {"notes": ["The remaining notes are on the crystal's structure and ground state.", "Another structure of this formula, one from the Materials Project in space group P2/c, lies 12 meV per atom below the crystal."]}, "run_times": {"this_property": ["HSE06 single point with band energies, 2 runs (10 atoms, bands at 2 k-points): 8 s (32 k-points) and 15 s (81 k-points) on 16 vCPUs (AMD EPYC).", "HSE06+SOC single point with band energies (10 atoms, 32 k-points, bands at 2 k-points): 42 s on 16 vCPUs (AMD EPYC).", "Together these used 17 vCPU-minutes."]}}